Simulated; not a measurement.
{"what": "The passage of one Ag atom through monolayer 1H-MoS₂ with no defect, at 4% biaxial tension.", "series": ["Metals through monolayer 1H-MoS₂ with no defect, at 4% biaxial tension (the metal changes)", "Ag through monolayer 1H-MoS₂ with no defect, under biaxial tension (the strain changes)"], "method": "Plane-wave PAW DFT in our DFT code, with a smooth cutoff about 450 eV, Gaussian smearing of 0.01 eV, a dipole correction and a search for lower electronic states at each minimum and top. Structures, and every value that names no other method, are from r²SCAN+rVV10 on Γ alone, at its own lattice constant. The values of HSE06+rVV10, rev-vdW-DF2, RPBE are single points at those structures, and not their own minima or saddles. HSE06's rVV10 has our DFT code's own fitted damping. RPBE has no dispersion. Each value under energies includes the change that r²SCAN+rVV10 gave on a Γ-centred 3×3 k-mesh. The periodic cell is neutral, with one guest, and the sheet free-standing, with no substrate, metal film or field. Energies are static, with no zero-point or thermal terms, and with collinear spin and no spin–orbit coupling.", "search": "The learned potential PET-MAD-S 1.6 proposed the structures: it dropped the atom on up to ten spots of each face (or of one, where they're alike) and put it at 16 random places in the sheet, all within 2.5 Å of the cell's middle, and relaxed 8 ways through, of which 1 had its minima relaxed in DFT. The minima and tops given here were then relaxed in r²SCAN+rVV10, with every atom free and the cell fixed, the tops by a climbing elastic band. The atom was also dropped on any of the usual sites that those lacked in r²SCAN+rVV10 itself. The path is the lowest over all those hops, which may be joined through copies by symmetry. Hops that looked far lower than the highest weren't climbed. No path was tried on which the atom stays behind in place of one of the sheet's, so a lower route may exist. The landings and the path were chosen on the coarser k-mesh. In choosing the deepest minimum, one more within 0.15 eV of the lowest was also compared on the finer one.", "lab_check": "The barriers are unchecked, as we found no measured one for a metal's passage through a known opening. Against related measurements, mostly on supported sheets or bulk crystals, r²SCAN+rVV10 missed two of our marks. Taking a top under the free atom's energy plus 0.3 eV as passable, it gave 4 of 5 reported outcomes (3 of them inferred with DFT's help), but not the only one that was blocked, Au at bilayer silica. For K on graphene it gave a binding 46% (0.46 eV) stronger, and a height just over 7% lower, than those on graphite, against marks of 25% and 7%. It met our marks on 6 bond lengths in graphene's holes (1.2% off on average; 4 are EXAFS fits of N-doped carbon powders) and on adatoms' sites and magnetism (5 of 6 right, but not Co's site).", "known_errors": "The search can miss a lower path or minimum. A second one, with other random starts and twice the effort, moved 5 of 58 random cases' barriers by over 0.1 eV: one down by 0.4 eV (53%), and four up by 8 to 14%. Another learned potential led DFT to a barrier over 0.1 eV lower in 2 of 27 (by 4 to 5%), and to such a deeper minimum in 1 of 28 (by 7% of its binding). Cells about twice as large moved 10 barriers by 0.05 eV on average (1.5% of their mean, but 45% of the smallest), and their binding energies by up to 7%, though the cases that depend most on the k-mesh weren't among them. In 4 cases VASP, on the same structures, differed by up to 0.02 eV in the barrier (at most 8%) and up to 0.13 eV in the binding energy (29% of that one).", "definitions": "A minimum counts if the guest has pulled none of the sheet's atoms from its place, or else only where no other was found. A landing is the lowest such one that an atom dropped from that side relaxed into, which can lie within the sheet, or at which the proposed paths stopped at over 2.1 Å from the middle on that side, if the way from there has the same top. A barrier is the path's top over that landing, so it leaves out the energy to get away again afterwards. The binding energy is the free atom's and the empty sheet's, less that of the deepest minimum that counts, which needn't lie on the path. A height is over the sheet's middle plane, as that lies about the atom. The solid metal is fcc Ag.", "empty_sheet": {"cell": "Mo27S54", "unstrained_lattice_constant_A": 3.172, "faces_are_alike": true, "widest_straight_channel_radius_to_the_nuclei_A": 1.9, "cell_moment_muB": {"r²SCAN+rVV10": 0.0, "HSE06+rVV10": 0.0, "rev-vdW-DF2": 0.0, "RPBE": 0.0}, "highest_filled_and_lowest_empty_level_from_the_upper_vacuum_eV": {"r²SCAN+rVV10": [-5.91, -5.02], "HSE06+rVV10": [-6.21, -4.96]}}, "free_atom_moment_muB": {"r²SCAN+rVV10": 1.0, "HSE06+rVV10": 1.0, "rev-vdW-DF2": 1.0, "RPBE": 1.0}, "energies": {"barrier_from_above_eV": {"r²SCAN+rVV10": 3.44, "HSE06+rVV10": 3.12, "rev-vdW-DF2": 3.42, "RPBE": 3.89}, "binding_energy_eV": {"r²SCAN+rVV10": 1.12, "HSE06+rVV10": 1.19, "rev-vdW-DF2": 0.73, "RPBE": 0.09}, "top_over_the_free_atom_eV": {"r²SCAN+rVV10": 2.32, "HSE06+rVV10": 1.93, "rev-vdW-DF2": 2.69, "RPBE": 3.8}, "deepest_minimum_over_the_solid_metal_eV": {"r²SCAN+rVV10": 2.04}, "top_over_the_solid_metal_eV": {"r²SCAN+rVV10": 5.48}}, "agreement": {"barrier_from_above": "The 4 functionals span 0.77 eV (22% of r²SCAN+rVV10's value), and agree on the sign.", "binding_energy": "The 4 functionals span 1.10 eV (98% of r²SCAN+rVV10's value), and agree on the sign.", "top_over_the_free_atom": "The 4 functionals span 1.87 eV (81% of r²SCAN+rVV10's value), and agree on the sign."}, "rates": {"about": "log₁₀ of the passages a second of an atom at the upper landing, by Arrhenius's law with an assumed, and not calculated, attempt frequency of 10¹³ per second. It leaves out getting away on the far side, and the atom's leaving by easier ways.", "at_100_C": {"r²SCAN+rVV10": -33.5, "HSE06+rVV10": -29.1, "rev-vdW-DF2": -33.2, "RPBE": -39.5, "spread_in_decades": 10.4}, "at_400_C": {"r²SCAN+rVV10": -12.8, "HSE06+rVV10": -10.4, "rev-vdW-DF2": -12.6, "RPBE": -16.1, "spread_in_decades": 5.8}}, "landing_from_above": {"height_A": 3.17, "nearest_neighbours_A": {"S": [2.56, 2.56, 2.57], "Mo": [3.18]}, "guest_hirshfeld_moment_muB": 0.0, "guest_bader_charge_e": 0.56, "largest_move_of_a_sheet_atom_A": 0.05, "cell_moment_muB": {"r²SCAN+rVV10": 1.0, "HSE06+rVV10": 1.0, "rev-vdW-DF2": 1.0, "RPBE": 1.0}, "about_the_moments": "On the finer k-mesh r²SCAN+rVV10 gives the cell 0.56 μB, so these moments, and the splitting of any levels, come partly from the coarser one.", "highest_filled_and_lowest_empty_level_from_the_upper_vacuum_eV": {"r²SCAN+rVV10": [-4.72, -4.61], "HSE06+rVV10": [-4.89, -4.55]}}, "top_of_the_path": {"height_A": 0.0, "nearest_neighbours_A": {"S": [2.43, 2.43, 2.68, 2.68], "Mo": [2.56, 2.67, 2.92, 3.18]}, "guest_hirshfeld_moment_muB": 0.03, "guest_bader_charge_e": 0.24, "sheet_bonds_opened": ["Mo–S from 2.44 to 4.47 Å", "Mo–S from 2.44 to 4.47 Å"], "sheet_bonds_made": ["Mo–S from 4.10 to 2.51 Å", "Mo–S from 4.10 to 2.51 Å"], "largest_move_of_a_sheet_atom_A": 1.68, "cell_moment_muB": {"r²SCAN+rVV10": 1.0, "HSE06+rVV10": 1.0, "rev-vdW-DF2": 1.0, "RPBE": 1.0}, "highest_filled_and_lowest_empty_level_from_the_upper_vacuum_eV": {"r²SCAN+rVV10": [-5.85, -5.32], "HSE06+rVV10": [-6.19, -5.23]}, "energy_of_bending_the_sheet_alone_eV": 5.2}, "path": {"about": "From above to below, in r²SCAN+rVV10, without the finer mesh. Energies count from the landing from above, and the images' include the smearing's entropy.", "steps": [{"minimum_eV": 0.0, "height_A": 3.17, "nearest_neighbours_A": {"S": [2.56, 2.56, 2.57], "Mo": [3.18]}}, {"hop": "not climbed, as it looked far lower than the highest"}, {"minimum_eV": 0.04, "height_A": 3.29, "nearest_neighbours_A": {"S": [2.61, 2.61, 2.61]}}, {"hop": "climbed", "top_eV": 3.51, "images_height_A": [3.29, 3.14, 2.38, 1.49, 0.0, -1.3, -2.51, -3.04, -3.29], "images_eV": [0.04, 0.01, 3.03, 3.27, 3.51, 3.28, 3.08, 0.05, 0.04], "images_cell_moment_muB": [1.0, 1.0, 1.0, 1.0, 1.0, 1.0, 1.0, 1.0, 1.0]}, {"minimum_eV": 0.04, "height_A": -3.29, "nearest_neighbours_A": {"S": [2.61, 2.61, 2.61]}}, {"hop": "not climbed, as it looked far lower than the highest"}, {"minimum_eV": 0.0, "height_A": -3.17, "nearest_neighbours_A": {"S": [2.56, 2.56, 2.57], "Mo": [3.18]}}]}, "structures": {"about": "Cartesian positions in Å, from r²SCAN+rVV10, of the guest and of 24 of the sheet's atoms about its way.", "cell": [[14.847, 8.572, 0.0], [-14.847, 8.572, 0.0], [0.0, 0.0, 17.0]], "empty": ["Mo 3.30 1.90 0.00", "Mo 0.00 1.90 0.00", "S 1.65 0.95 1.52", "S 1.65 0.95 -1.52", "S 0.00 3.81 1.52", "S 0.00 3.81 -1.52", "Mo -3.30 -3.81 0.00", "S -1.65 -4.76 1.52", "S -1.65 -4.76 -1.52", "Mo 0.00 -3.81 0.00", "S 1.65 -4.76 1.52", "S 1.65 -4.76 -1.52", "Mo -1.65 -0.95 0.00", "S 0.00 -1.90 1.52", "S 0.00 -1.90 -1.52", "Mo 1.65 -0.95 0.00", "S 3.30 -1.91 1.52", "S 3.30 -1.91 -1.52", "Mo -4.95 -0.95 0.00", "S -3.30 -1.90 1.52", "S -3.30 -1.90 -1.52", "Mo -3.30 1.91 0.00", "S -1.65 0.95 1.52", "S -1.65 0.95 -1.52"], "landing_from_above": ["Ag -1.65 -0.95 3.18", "Mo 3.31 1.91 0.00", "Mo 0.02 1.92 0.01", "S 1.67 0.96 1.52", "S 1.66 0.96 -1.51", "S 0.01 3.82 1.52", "S 0.01 3.81 -1.52", "Mo -3.30 -3.84 0.01", "S -1.65 -4.78 1.52", "S -1.65 -4.78 -1.51", "Mo 0.00 -3.84 0.01", "S 1.66 -4.78 1.52", "S 1.65 -4.77 -1.52", "Mo -1.65 -0.95 0.00", "S 0.04 -1.93 1.52", "S 0.01 -1.91 -1.49", "Mo 1.67 -0.94 0.01", "S 3.32 -1.90 1.51", "S 3.31 -1.90 -1.52", "Mo -4.97 -0.94 0.01", "S -3.34 -1.93 1.52", "S -3.31 -1.91 -1.49", "Mo -3.32 1.92 0.01", "S -1.65 1.00 1.52", "S -1.65 0.96 -1.49"], "top_of_the_path": ["Ag -0.66 -0.80 0.00", "Mo 3.32 1.87 0.00", "Mo 0.04 2.03 0.00", "S 1.69 0.90 1.48", "S 1.69 0.90 -1.48", "S 0.01 3.89 1.53", "S 0.01 3.89 -1.53", "Mo -3.40 -3.80 0.00", "S -1.61 -4.65 1.49", "S -1.61 -4.65 -1.49", "Mo 0.21 -3.86 0.00", "S 1.81 -4.86 1.52", "S 1.81 -4.86 -1.52", "Mo -3.15 -0.21 0.00", "S 0.53 -2.14 1.65", "S 0.53 -2.14 -1.64", "Mo 1.99 -1.11 0.00", "S 3.58 -2.01 1.55", "S 3.58 -2.01 -1.55", "Mo -5.42 -1.23 0.00", "S -3.67 -1.97 1.56", "S -3.67 -1.97 -1.56", "Mo -3.27 2.32 0.00", "S -1.73 1.14 1.52", "S -1.73 1.14 -1.52"]}, "run_times": ["relaxation with r²SCAN+rVV10 in our DFT code (3 atoms): 6 s on 8 vCPUs (AMD EPYC).", "starting structures, relaxed by the learned potential PET-MAD-S 1.6 (81 atoms): 59 s on 4 vCPUs (AMD EPYC).", "r²SCAN+rVV10 relaxations in our DFT code, with searches for lower electronic states, 6 runs (81 to 82 atoms): 165 to 644 s each on 16 vCPUs (AMD EPYC, Intel Xeon).", "a search for resting places and paths, by the learned potential PET-MAD-S 1.6 (82 atoms): 619 s on 8 vCPUs (AMD EPYC).", "r²SCAN+rVV10 climbing elastic band in our DFT code, with a search for lower electronic states at its top (82 atoms): 4,899 s on 16 vCPUs (Intel Xeon).", "single points in our DFT code, with searches for lower electronic states, by r²SCAN+rVV10, rev-vdW-DF2, RPBE, 5 runs (1 to 82 atoms): 30 to 1,826 s each on 16 vCPUs (AMD EPYC, Intel Xeon, Intel Xeon 6975P-C).", "HSE06+rVV10 single point in our DFT code, started from r²SCAN+rVV10's, with searches for lower electronic states, 3 runs (1 to 82 atoms): 14 to 58 s each on one H100.", "single points in our DFT code, with searches for lower electronic states, by r²SCAN+rVV10 (81 atoms): 152 s on 16 vCPUs (Intel Xeon).", "HSE06+rVV10 single point in our DFT code, started from r²SCAN+rVV10's, with searches for lower electronic states (81 atoms): 32 s on one H200.", "r²SCAN+rVV10 relaxation of the solid metal in our DFT code (1 atoms): 7 s on 8 vCPUs (AMD EPYC)."]}